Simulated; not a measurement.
{"formula": "Pd2HfGa", "space_group": "Fm-3m", "property": "relaxed structure and ground state", "method": {"name": "r²SCAN", "program": "dft", "spin_orbit_shift_from": {"band gap": "r²SCAN+SOC", "formation energy": "r²SCAN+SOC"}, "in_general": "The crystal is relaxed with density functional theory in a plane-wave PAW code, using r²SCAN, a meta-GGA functional, with spin. DFT starts from a learned potential's guess (PET-MAD or PET-OMat) where that lies near the starting structure, and from the starting structure too where the guess goes far. A few collinear magnetic orders are tried wherever a moment survives, and the relaxation keeps the starting symmetry unless such an order lowers it. All this is at 0 K, for perfectly ordered crystals, without zero-point energy, spin–orbit coupling, a Hubbard U or long-range dispersion forces.", "caveats": ["In tests, the formation energies of hafnium's oxides and nitrides differed by up to 0.07 eV per atom between programs that used the same functional."]}, "structure": {"cell": {"a": 6.375}, "sites": [["Pd", "8c", 0.25, 0.25, 0.25], ["Hf", "4a", 0, 0, 0], ["Ga", "4b", 0.5, 0.5, 0.5]], "relaxed_in": "r²SCAN", "starting_structure": "a calculated one from the Alexandria database", "before_relaxation": {"space_group": "Fm-3m", "cell": {"a": 6.421}, "sites": [["Pd", "8c", 0.25, 0.25, 0.25], ["Hf", "4a", 0, 0, 0], ["Ga", "4b", 0.5, 0.5, 0.5]]}}, "values": {"volume_Å3_per_atom": 16.2, "density_g_per_cm3": 11.82, "formation_energy_eV_per_atom": -0.742, "cohesive_energy_eV_per_atom": 5.09, "band_gap_eV": 0.0, "formation_energy_with_spin_orbit_eV_per_atom": -0.74, "band_gap_with_spin_orbit_eV": 0.0, "magnetic_order": "none"}, "notes_on_the_results": {"notes": ["Relaxed Pd₂HfGa: space group Fm-3m, 4 atoms in the primitive cell, 16.20 Å³ per atom, 11.82 g/cm³", "Neighbours: Pd has 4 Hf at 2.76 Å, 4 Ga at 2.76 Å and 6 Pd at 3.19 Å. Hf has 8 Pd at 2.76 Å and 6 Ga at 3.19 Å. Ga has 8 Pd at 2.76 Å and 6 Hf at 3.19 Å.", "Formation energy: −0.742 eV per atom, from fcc Pd (space group Fm-3m, ferromagnetic in r²SCAN, unlike the real metal; the moments lower it by about 10 meV per atom), hcp Hf (space group P6_3/mmc) and α-Ga (space group Cmce).", "Magnetism: no moments. No lower state came from starting with parallel spins.", "Band gap (r²SCAN): none, so it is a metal. The density of states at the Fermi level, averaged over about 0.1 eV, is 0.53 per eV per atom.", "In r²SCAN it is a metal with spin–orbit coupling and without it. The coupling lowers the density of states at the Fermi level by 0.01 per eV per atom, to 0.52.", "In r²SCAN the coupling raises the formation energy by 0.002 eV per atom, to −0.740."]}, "run_times": {"this_calculation": ["The learned potential PET-MAD, first guess at the structure, which DFT may not use (4 atoms): 13 s on 4 vCPUs (Intel Xeon).", "r²SCAN single point, 4 runs (4 atoms): from 5 s to 7 s (both of those: 8×8×8 k-mesh, spin-polarised, light settings) on 4 vCPUs (Intel Xeon), summing to 25 s.", "r²SCAN relaxation, 2 runs (4 atoms, 4 steps): 8 s (8×8×8 k-mesh) and 17 s (15×15×15 k-mesh) on 4 vCPUs (Intel Xeon).", "r²SCAN single point with band energies (4 atoms, 9×9×9 k-mesh, bands at 132 k-points): 7 s on 4 vCPUs (Intel Xeon).", "r²SCAN single point with density of states (4 atoms, 13×13×13 k-mesh): 7 s on 4 vCPUs (Intel Xeon).", "r²SCAN+SOC single point with density of states (4 atoms, 13×13×13 k-mesh): 22 s on 16 vCPUs (AMD EPYC).", "Together these used 11 vCPU-minutes."]}}